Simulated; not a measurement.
{"reaction": "P(NEt2)3 + NH3 → P(NH2)(NEt2)2 + HNEt2", "what": "Exchange of NEt2 in tris(diethylamino)phosphine with NH3, in the gas", "ligands": {"NEt2": "diethylamido", "NH2": "amido"}, "about": "Each species is calculated as one uncharged molecule in vacuum, in its lowest form found, whatever its form in a real solid, liquid or vapour. Molecules are chosen to fill series, and some have never been made.", "series": ["Exchange of NEt2 in M(NEt2)3 with NH3, in the gas", "Exchange of X in PX3 with NH3, in the gas"], "method": {"program": "The DFT code, in Gaussian basis sets, with all electrons and scalar relativity (X2C).", "structures": "Shapes, conformers and spins were searched with the learned potential OrbMol-v2. The lowest few of each spin were then relaxed in PBE0-D3(BJ), which also gave the harmonic vibrations. That used x2c-TZVPPall on C and H, and the energies' basis on other atoms.", "energies": "Single points on those structures, each with a search for lower electronic states, in x2c-TZVPPall (quadruple zeta from K on) with added diffuse functions, and with no counterpoise correction. Open shells are unrestricted, and so is a singlet where that lowers it. Each species has the spin that is lowest in ωB97M-V, which is the main method. ωB97M(2) is a double hybrid.", "CCSD(T)": "On restricted Hartree–Fock orbitals, in x2c-TZVPPall, plus MP2's change on going to x2c-QZVPPall with added diffuse functions. Hf to Hg instead have cc-pwCVTZ-PP and cc-pwCVQZ-PP, with core potentials. The valence is correlated, with any shells just under it, and the rest is frozen. It isn't extrapolated to a complete basis.", "thermal_terms": "An ideal gas at 1 bar, of rigid rotors with PBE0-D3(BJ)'s unscaled harmonic vibrations. The entropy of modes under about 100 cm⁻¹ is damped by Grimme's formula. Only one conformer counts, so entropies and free energies of floppy molecules are rough. All the methods share these terms, and the spin–orbit shift.", "charges_and_bond_orders": "Intrinsic charges and spin populations come from the DFT code's own form of intrinsic atomic orbitals, and bond orders are Wiberg–Mayer indices in similar orbitals.", "spin_orbit_coupling": "Only degenerate radicals' first-order lowering is counted, from their PBE0 orbitals, or for a free atom from the DFT code's built-in PBE atom."}, "check_against_measurements": "This reaction counts as unchecked, as the check had too few cases like it. On 30 measured exchange enthalpies (nearly all the mean, per ligand, of replacing all of a centre's halides, methyls or hydrides with HF or water), ωB97M-V is off by a mean of 5 kJ/mol (11%), and passes the marks that were set beforehand.", "check_of_the_search": "Of 139 random reactions that were searched again, with 2.5 times the effort and other random starts, 0 of 263 species and 2 of 32 saddles came out over 4 kJ/mol lower. The largest fall in a barrier was 41 kJ/mol (13%). The reaction enthalpies moved by a mean of 0.1 kJ/mol (0.04%). That leaves out 1 whose repeat hadn't ended.", "products_less_reactants": {"enthalpy_at_298_K_kJ_per_mol": {"ωB97M-V": 8.6, "PBE0-D3(BJ)": 4.5, "r²SCAN-D4": 3.9, "ωB97M(2)": 8.7, "CCSD(T)": 9.7}, "agreement": "The 5 values leave its sign open, as at least one is within 4 kJ/mol of zero. They span 6 kJ/mol, or 67% of ωB97M-V's.", "its_parts_kJ_per_mol": {"ωB97M-V electronic energy": 7.4, "spin–orbit shift": 0.0, "PBE0-D3(BJ) zero-point energy": 4.5, "heating to 298 K": -3.3}, "PBE0-D3(BJ)_entropy_at_298_K_J_per_mol_K": 42, "ωB97M-V_Gibbs_energy_at_1_bar_kJ_per_mol": {"298 K": -4, "500 K": -14, "700 K": -24}, "D3(BJ)_dispersion's_part_of_PBE0's_value_kJ_per_mol": 23.5}, "barrier": {"path": "One step, in the reactant's spin, in which one molecule of the co-reactant binds to the centre, and passes a hydrogen to the leaving ligand's donor atom. No other mechanism was searched, and one may be faster. Any complex of the two reactants isn't calculated here. Where a Lewis acid meets a base such as NH3 or H2O, the barrier from their complex can be higher by 100 kJ/mol or more.", "search": "It's the lowest found in 48 tries with the learned potential OrbMol-v2, refined in PBE0-D3(BJ). It was followed downhill to both sides in PBE0-D3(BJ) too.", "check_against_measurements": "This kind of step is unchecked, as the check had no such case. A check on 9 measured activation energies (of β-hydride elimination from alkyls of B, Al and Ga, and of the decay of SiH4, Si2H6 and GeH4) missed its marks, as only 5 gave a saddle in PBE0. With ωB97M-V added for such saddles, 9 of the same cases give one, and ωB97M-V is off by a mean of 10 kJ/mol (6.3%), and most on Si2H6, whose saddle lies under its products. Its changes between like molecules are 83% off, and too few are clear for a verdict.", "from_the_separate_reactants_to_the_saddle_without_tunnelling": {"enthalpy_at_298_K_kJ_per_mol": {"ωB97M-V": 210.3, "PBE0-D3(BJ)": 205.7, "r²SCAN-D4": 193.4, "ωB97M(2)": 212.9}, "agreement": "The 4 values agree on its sign. They span 20 kJ/mol, or 9% of ωB97M-V's.", "its_parts_kJ_per_mol": {"ωB97M-V electronic energy": 208.6, "spin–orbit shift": 0.0, "PBE0-D3(BJ) zero-point energy": 7.6, "heating to 298 K": -5.9}, "PBE0-D3(BJ)_entropy_at_298_K_J_per_mol_K": -171, "ωB97M-V_Gibbs_energy_at_1_bar_kJ_per_mol": {"298 K": 261, "500 K": 294, "700 K": 325}, "D3(BJ)_dispersion's_part_of_PBE0's_value_kJ_per_mol": -16.1}, "saddle_in_PBE0-D3(BJ)": {"imaginary_wavenumber_cm⁻¹": 111, "breaking": [{"bond": "N–H", "length_Å": 2.185, "order": 0.02}, {"bond": "P–N", "length_Å": 2.256, "order": 0.33}], "forming": [{"bond": "N–H", "length_Å": 1.013, "order": 0.84}, {"bond": "P–N", "length_Å": 1.843, "order": 0.73}], "moving_hydrogen's_intrinsic_charge_e": 0.3, "centre's_intrinsic_charge_e": 0.92, "atoms_Å": "P 0.000 0.000 0.000; C 3.787 -0.343 -0.448; C 2.671 0.453 0.214; N 1.535 0.752 -0.623; C 1.823 1.579 -1.773; C 2.522 2.899 -1.461; H 4.606 -0.510 0.255; H 4.203 0.177 -1.315; H 3.430 -1.319 -0.783; H 3.103 1.375 0.629; H 2.284 -0.111 1.070; H 2.446 1.052 -2.510; H 0.872 1.787 -2.267; H 3.539 2.744 -1.096; H 1.982 3.474 -0.708; H 2.588 3.506 -2.366; C -1.827 2.918 0.715; C -0.806 2.530 -0.343; N -0.946 1.167 -0.846; C -2.251 0.874 -1.391; C -2.652 1.824 -2.507; H -1.605 3.916 1.098; H -1.799 2.213 1.549; H -2.846 2.936 0.325; H 0.191 2.609 0.083; H -0.845 3.239 -1.178; H -3.035 0.871 -0.619; H -2.240 -0.134 -1.807; H -1.886 1.857 -3.285; H -3.587 1.490 -2.960; H -2.808 2.841 -2.147; C 0.176 -3.978 -1.899; C 0.659 -2.703 -1.234; N -0.030 -1.498 -1.687; C 0.188 -1.102 -3.085; C 1.595 -1.327 -3.596; H 0.319 -3.958 -2.981; H -0.886 -4.138 -1.701; H 0.721 -4.840 -1.507; H 0.499 -2.760 -0.155; H 1.728 -2.562 -1.384; H -0.517 -1.636 -3.732; H -0.065 -0.042 -3.144; H 1.821 -2.386 -3.728; H 2.337 -0.900 -2.925; H 1.704 -0.844 -4.568; N -1.504 -0.949 0.486; H -1.017 -1.653 -1.524; H -1.289 -1.608 1.218; H -2.455 -1.071 0.153"}}, "rates": {"method": "Transition-state theory for this one path, with no tunnelling or recrossing, for a free precursor molecule in 100 Pa of the co-reactant. It's capped where the step or its reverse would outrun the collisions of hard spheres 5 Å across. Where the two bind by over about 90 kJ/mol, most of the precursor can be held as their complex, and reacts more slowly than this. It's the forward rate alone, in the high-pressure limit, so a small molecule at a reactor's pressure can be far slower, and a surface far faster. The rates aren't checked against measurements, and an error of 10 kJ/mol changes one 8-fold at 300 °C. The methods share their entropies, whose error can be tenfold too, and isn't in the spread.", "200 °C": {"log10_of_the_rate_per_s": {"ωB97M-V": -22.0, "PBE0-D3(BJ)": -21.5, "r²SCAN-D4": -20.1, "ωB97M(2)": -22.3}, "spread_across_methods_in_powers_of_ten": 2.2, "in_ωB97M-V": {"set_by": "the saddle", "ΔH_kJ_per_mol": 211, "log10_of_the_prefactor_of_exp(−ΔH/RT)_per_s": 1.3}}, "300 °C": {"log10_of_the_rate_per_s": {"ωB97M-V": -17.8, "PBE0-D3(BJ)": -17.3, "r²SCAN-D4": -16.2, "ωB97M(2)": -18.0}, "spread_across_methods_in_powers_of_ten": 1.8, "in_ωB97M-V": {"set_by": "the saddle", "ΔH_kJ_per_mol": 212, "log10_of_the_prefactor_of_exp(−ΔH/RT)_per_s": 1.5}}, "400 °C": {"log10_of_the_rate_per_s": {"ωB97M-V": -14.8, "PBE0-D3(BJ)": -14.4, "r²SCAN-D4": -13.5, "ωB97M(2)": -15.0}, "spread_across_methods_in_powers_of_ten": 1.5, "in_ωB97M-V": {"set_by": "the saddle", "ΔH_kJ_per_mol": 212, "log10_of_the_prefactor_of_exp(−ΔH/RT)_per_s": 1.7}}}, "species": [{"species": "P(NEt2)3", "name": "tris(diethylamino)phosphine", "formula": "C12H30N3P", "spin": "singlet", "starts_relaxed": {"by the learned potential": 52, "by DFT, until clearly higher": 2}, "in_PBE0-D3(BJ)": {"bonds_to_the_centre": [{"ligand": "NEt2", "count": 2, "distances_Å": {"P–N": 1.701}, "bond_order": 0.9, "relaxed_force_constant_N_per_m": 367, "ligand's_intrinsic_charge_e": -0.3}, {"ligand": "NEt2", "count": 1, "distances_Å": {"P–N": 1.735}, "bond_order": 0.83, "relaxed_force_constant_N_per_m": 332, "ligand's_intrinsic_charge_e": -0.31}], "angles_degrees": {"N–P–N": [97, 99, 111]}, "centre's_charge_e": {"intrinsic": 0.9, "Bader": 2.1}, "dipole_moment_D": 1.1, "highest_filled_level_eV": -5.45, "orbital_gap_eV": 5.23, "zero_point_energy_kJ_per_mol": 1105.5, "entropy_at_298_K_J_per_mol_K": 626, "strongest_harmonic_infrared_bands_[cm⁻¹,km/mol]": [[1042, 226], [1249, 109], [1404, 136], [3048, 153], [3124, 274]], "atoms_Å": "P 0.000 0.000 0.000; C 3.491 -0.282 0.282; C 2.432 0.656 0.841; N 1.372 1.001 -0.090; C 1.770 1.734 -1.277; C 2.475 3.045 -0.971; H 4.238 -0.511 1.045; H 4.016 0.158 -0.569; H 3.041 -1.220 -0.048; H 2.906 1.572 1.208; H 1.955 0.187 1.705; H 2.416 1.126 -1.925; H 0.862 1.937 -1.846; H 3.452 2.890 -0.510; H 1.879 3.663 -0.297; H 2.635 3.605 -1.895; C -1.720 2.382 1.345; C -1.243 2.402 -0.101; N -1.122 1.097 -0.741; C -2.406 0.530 -1.125; C -2.953 1.137 -2.405; H -1.826 3.401 1.723; H -1.006 1.856 1.980; H -2.687 1.887 1.447; H -0.277 2.903 -0.148; H -1.929 3.003 -0.706; H -3.146 0.642 -0.320; H -2.275 -0.543 -1.268; H -2.263 0.974 -3.234; H -3.913 0.683 -2.661; H -3.115 2.212 -2.309; C -1.026 -3.435 -1.271; C 0.118 -2.570 -0.769; N 0.047 -1.190 -1.204; C 0.141 -0.941 -2.628; C 1.436 -1.419 -3.264; H -1.041 -3.502 -2.360; H -1.987 -3.035 -0.942; H -0.928 -4.451 -0.883; H 0.114 -2.558 0.323; H 1.073 -3.021 -1.068; H -0.707 -1.407 -3.148; H 0.025 0.132 -2.778; H 1.533 -2.505 -3.224; H 2.301 -0.986 -2.758; H 1.471 -1.124 -4.314"}}, {"species": "NH3", "name": "ammonia", "formula": "H3N", "smiles": "N", "spin": "singlet"}, {"species": "P(NH2)(NEt2)2", "name": "aminobis(diethylamino)phosphine", "formula": "C8H22N3P", "spin": "singlet", "starts_relaxed": {"by the learned potential": 48, "by DFT, until clearly higher": 2}, "in_PBE0-D3(BJ)": {"bonds_to_the_centre": [{"ligand": "NH2", "count": 1, "distances_Å": {"P–N": 1.731}, "bond_order": 0.86, "relaxed_force_constant_N_per_m": 336, "ligand's_intrinsic_charge_e": -0.31}, {"ligand": "NEt2", "count": 2, "distances_Å": {"P–N": 1.697}, "bond_order": 0.91, "relaxed_force_constant_N_per_m": 376, "ligand's_intrinsic_charge_e": -0.3}], "angles_degrees": {"N–P–N": [96, 113]}, "centre's_charge_e": {"intrinsic": 0.92, "Bader": 2.1}, "dipole_moment_D": 0.73, "highest_filled_level_eV": -5.87, "orbital_gap_eV": 5.66, "zero_point_energy_kJ_per_mol": 808.1, "entropy_at_298_K_J_per_mol_K": 528, "strongest_harmonic_infrared_bands_[cm⁻¹,km/mol]": [[704, 126], [938, 125], [1043, 123], [1251, 132], [3125, 155]], "atoms_Å": "P 0.000 0.000 0.000; N -1.364 -1.008 0.345; H -1.814 -1.315 -0.507; H -2.040 -0.515 0.912; C 0.022 -0.500 3.946; C 0.597 -0.860 2.586; N 0.494 0.208 1.610; C 1.142 1.463 1.939; C 2.641 1.372 2.173; H 0.576 0.308 4.428; H 0.061 -1.366 4.610; H -1.019 -0.187 3.853; H 1.642 -1.179 2.705; H 0.050 -1.714 2.190; H 0.943 2.148 1.111; H 0.666 1.903 2.823; H 3.049 2.361 2.391; H 3.151 0.979 1.292; H 2.883 0.724 3.018; C 3.296 -0.797 -1.438; C 1.829 -0.705 -1.828; N 0.897 -1.182 -0.825; C 1.041 -2.563 -0.406; C 0.878 -3.560 -1.541; H 3.923 -0.377 -2.227; H 3.613 -1.830 -1.282; H 3.491 -0.245 -0.518; H 1.571 0.338 -2.030; H 1.672 -1.248 -2.767; H 2.011 -2.723 0.084; H 0.273 -2.756 0.342; H 1.662 -3.462 -2.294; H -0.085 -3.424 -2.038; H 0.921 -4.580 -1.153"}}, {"species": "HNEt2", "name": "diethylamine", "formula": "C4H11N", "smiles": "CCNCC", "spin": "singlet"}], "run_times": ["search over shapes, conformers and spins, with the learned potential OrbMol-v2, 4 runs (4 to 46 atoms): 11 to 733 s each on 4 vCPUs (AMD EPYC).", "PBE0-D3(BJ) relaxations and vibrations, in the DFT code, 2 runs (34 to 46 atoms): 247 to 497 s each on 16 vCPUs (AMD EPYC).", "single points in four functionals, with PBE0's charges and bond orders, in the DFT code, 3 runs (34 to 50 atoms): 171 to 528 s each on 16 vCPUs (AMD EPYC).", "PBE0-D3(BJ) relaxations and vibrations, in the DFT code, 2 runs (4 to 16 atoms): 7 to 40 s each on 4 vCPUs (AMD EPYC).", "single points in four functionals, with PBE0's charges and bond orders, in the DFT code, 2 runs (4 to 16 atoms): 15 to 66 s each on 4 vCPUs (AMD EPYC).", "CCSD(T) in a triple-zeta basis, and MP2 in a quadruple-zeta one, in the DFT code, 2 runs (34 to 46 atoms): 63 to 209 s each on one H200.", "CCSD(T) in a triple-zeta basis, and MP2 in a quadruple-zeta one, in the DFT code (4 atoms): 3 s on 4 vCPUs (AMD EPYC).", "CCSD(T) in a triple-zeta basis, and MP2 in a quadruple-zeta one, in the DFT code (16 atoms): 30 s on 16 vCPUs (AMD EPYC).", "search for the saddle point, with the learned potential OrbMol-v2 (50 atoms): 3,648 s on 4 vCPUs (AMD EPYC).", "PBE0-D3(BJ) saddle search and vibrations, in the DFT code (50 atoms): 2,189 s on 16 vCPUs (AMD EPYC)."]}